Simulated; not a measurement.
{"formula": "BaSrMgSe3", "space_group": "Pnma", "property": "band gap under pressure", "method": {"name": "r²SCAN+rVV10, from cells of slightly less and more volume with the shape and atoms relaxed, at 0 K", "program": "dft", "known_error": "In our tests of r²SCAN on nine mostly stiff crystals without moments, the gap's dE/d ln V was on average 1.0 eV from the measured one and its dE/dP 7 meV per GPa, though a soft crystal's error per GPa can be many times that."}, "notes": ["The remaining notes are on the crystal's structure and ground state.", "The gap in r²SCAN+rVV10 is typically 20 to 30% too narrow, by our tests."], "structure": {"cell": {"a": 9.061, "b": 4.327, "c": 17.798}, "sites": [["Ba", "4c", 0.233, 0.25, 0.0419], ["Sr", "4c", 0.0765, 0.25, 0.7816], ["Mg", "4c", 0.125, 0.25, 0.3656], ["Se", "4c", 0.013, 0.25, 0.5996], ["Se", "4c", 0.1841, 0.25, 0.2265], ["Se", "4c", 0.3813, 0.25, 0.4208]], "relaxed_in": "r²SCAN+rVV10", "starting_structure": "a calculated one from the Open Quantum Materials Database"}, "values": {"gap_slope_with_pressure_meV_per_GPa": -44.2, "gap_slope_with_log_volume_eV": 1.91, "least_direct_gap_slope_with_log_volume_eV": 1.91, "hydrostatic_bulk_modulus_GPa": 43.2}, "ground_state": {"method": "r²SCAN+rVV10", "program": "dft", "energy_above_hull_meV_per_atom": 30, "band_gap_eV": 2.56, "magnetic_order": "none"}, "notes_on_the_results": {"notes": ["With 2% less and more volume (steps of 0.02 in ln V), and the shape and atoms relaxed, the pressure changes by +0.90 and −0.82 GPa, which is a bulk modulus of 43.2 GPa. Each 1% of volume changes a by 0.32%, b by 0.32% and c by 0.36%.", "The r²SCAN+rVV10 gap changes by −39 meV when squeezed and by +37 meV when stretched, so dE/d ln V is 1.91 eV and dE/dP is −44.2 meV per GPa.", "The gap stays direct, so the least direct gap has nearly the same slope."]}, "run_times": {"this_property": ["r²SCAN+rVV10 relaxation in a fixed cell, 6 runs (24 atoms, 72 k-points): from 62 s (3 steps) to 1.7 min (4 steps) on 16 vCPUs (Intel Xeon), summing to 7.6 min.", "r²SCAN+rVV10 single point with band energies, 3 runs (24 atoms): from 21 s (12 k-points, bands at 36 k-points) to 33 s (16 k-points, bands at 44 k-points) on 16 vCPUs (Intel Xeon), summing to 83 s.", "Together these used 2.4 vCPU-hours."]}}